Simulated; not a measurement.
{"formula": "Pb2CdO2ICl", "space_group": "Cm", "property": "relaxed structure and formation energy", "method": {"name": "r²SCAN+rVV10", "program": "dft", "known_error": "On layered crystals in our tests, it missed measured formation enthalpies by 0.08 eV per atom and volumes by 1.9% on average. Its competing phases and elements may have used any of our builds. Put on one zero, their energies agreed within 0.13 meV per atom in nine of ten, but about one magnetic run in fifty ended in another state."}, "notes": ["A learned potential took the relaxation's first steps, and DFT finished it. No distortion of lower symmetry was looked for, except any that an order of spins or orbitals brings, so the crystal may be unstable against one.", "The values with spin–orbit coupling rest on a further run, with no atom moved. All the others leave it out. In our tests on four compounds of Pb, formation energies lay 0.12 eV per atom below measured enthalpies on average without the coupling, and 0.03 below with it.", "The hull is built from a list of measured and predicted phases of these elements, in the same method. Most of those were relaxed by a learned potential and then loosely by DFT, which in a few left the potential's cell as it was.", "Without spin–orbit coupling, which lowers free atoms of Tl, Pb, Bi and Po, the cohesive energy is too high.", "A label such as Pb1 counts that element's sites, in the structure's order.", "Our list of phases has no other structure of this formula, so none was compared.", "The gap of an oxide of Zn, Cd, In or tetravalent Sn in r²SCAN+rVV10 is often half the real one.", "With spin–orbit coupling a gap in r²SCAN+rVV10 is usually too narrow, so it needn't be nearer the real one than the gap without."], "structure": {"cell": {"a": 12.41, "b": 3.921, "c": 8.168, "beta": 123.68}, "sites": [["Pb", "2a", 0, 0, 0], ["Pb", "2a", 0.3724, 0, 0.5534], ["Cd", "2a", 0.1815, 0, 0.7582], ["O", "2a", -0.0081, 0, 0.7096], ["O", "2a", 0.3795, 0, 0.8376], ["I", "2a", 0.7659, 0, 0.1014], ["Cl", "2a", 0.6228, 0, 0.4912]], "relaxed_in": "r²SCAN+rVV10", "before_relaxation": {"source": "a calculated one from the Open Quantum Materials Database", "space_group": "Cm", "cell": {"a": 12.507, "b": 3.977, "c": 8.12, "beta": 121.39}, "sites": [["Pb", "2a", 0, 0, 0], ["Pb", "2a", 0.3866, 0, 0.5584], ["Cd", "2a", 0.1884, 0, 0.7598], ["O", "2a", 0.0004, 0, 0.7116], ["O", "2a", 0.3844, 0, 0.8403], ["I", "2a", 0.7614, 0, 0.1022], ["Cl", "2a", 0.6355, 0, 0.4935]]}}, "values": {"formation_energy_eV_per_atom": -1.257, "energy_above_hull_meV_per_atom": 12, "cohesive_energy_eV_per_atom": 3.54, "band_gap_eV": 2.43, "gap_is_direct": false, "least_direct_gap_eV": 2.66, "density_g_per_cm3": 7.24, "volume_Å3_per_atom": 23.62, "magnetic_order": "none", "formation_energy_with_spin_orbit_eV_per_atom": -1.178, "band_gap_with_spin_orbit_eV": 2.16, "least_direct_gap_with_spin_orbit_eV": 2.34, "dimensions_of_bonding": 2, "is_polar": true, "nearest_neighbours_Å": {"Cd–O": 2.16, "Pb–O": 2.27, "Cd–Cl": 2.71, "Cd–I": 3.09}, "neighbours": {"Pb1": "3 O (1 at 2.32 and 2 at 2.37 Å) and 3 I (1 at 3.43 and 2 at 3.52 Å)", "Pb2": "3 O (1 at 2.27 and 2 at 2.36 Å), 1 Cd at 3.58 Å, 2 Pb at 3.64 Å and 2 I at 3.72 Å [1 more I at 4.43 Å]", "Cd": "2 O at 2.16 and 2.17 Å (174° apart), 2 Cl at 2.71 Å and 2 I at 3.09 Å [CdO₂Cl₂I₂ octahedron, angles 79 to 94°]", "O1 and O2": "1 Cd at 2.16 to 2.17 Å and 3 Pb at 2.27 to 2.37 Å", "I": "2 Cd at 3.09 Å (79° apart) and 5 Pb (1 at 3.43, 2 at 3.52 and 2 at 3.72 Å)", "Cl": "2 Cd at 2.71 Å (92° apart)"}, "shortest_distances_of_other_pairs_Å": {"Pb–Cl": 3.42, "Cd–Cd": 3.92}, "lowest_mixture_of_other_formulas": [{"formula": "Pb2CdO2Cl2", "space_group": "C2/m", "share_of_atoms": 0.5, "formation_energy_eV_per_atom": -1.434, "structure_is_from": "the Materials Project"}, {"formula": "Pb2CdO2I2", "space_group": "C2/m", "share_of_atoms": 0.5, "formation_energy_eV_per_atom": -1.104, "structure_is_from": "OQMD"}], "energy_above_that_mixture_meV_per_atom": 12}, "notes_on_the_results": {"notes": ["Through its 3 O and 3 I, Pb1 shares a face with 1 Cd, edges with 5 Pb and 2 Cd, and corners with 8 Pb (Pb–I–Pb 107 to 139°) and 2 Cd. Through its 3 O and 2 I, Pb2 shares edges with 5 Pb and 1 Cd, and corners with 4 Pb (Pb–I–Pb 107 to 111°) and 5 Cd. Through its 2 O, 2 I and 2 Cl, Cd shares a face with 1 Pb, edges with 3 Pb and 2 Cd, and corners with 7 Pb.", "The strongest bonds, judged by their lengths, form layers, and the shortest contact between those is Pb–I at 3.72 Å.", "The formation energy is relative to fcc Pb, hcp Cd, O₂ molecules, solid I₂ and Cl₂ molecules.", "No moments survive from a start with parallel spins.", "The band gap is indirect, from the zone-boundary point k = (1, 0, 0) to the zone-boundary point k = (1, 0, −0.5). The least direct gap lies at a point near k = (1.05, 0, −0.31). Here k is in the reciprocal axes of the conventional cell."]}, "run_times": {"relaxation_and_ground_state": ["The learned potential PET-MAD, first guess at the structure, which DFT may not use (7 atoms): 13 s on 4 vCPUs (AMD EPYC).", "r²SCAN+rVV10 single point, 2 runs (7 atoms): 5 s (45 k-points) and 10 s (54 k-points, spin-polarised) on 4 vCPUs (AMD EPYC).", "r²SCAN+rVV10 relaxation, 2 runs (7 atoms): 9 s (60 k-points, 3 steps) and 21 s (54 k-points, 9 steps) on 4 vCPUs (AMD EPYC).", "r²SCAN+rVV10 relaxation (7 atoms, 240 k-points, 4 steps): 15 s on 16 vCPUs (Intel Xeon).", "r²SCAN+rVV10 single point with band energies, 3 runs (7 atoms, 60 k-points): from 8 s (bands at 15 k-points) to 19 s (bands at 53 k-points) on 4 vCPUs, summing to 45 s.", "r²SCAN+rVV10+SOC single point with band energies, 2 runs (7 atoms, 45 k-points): 9 s (bands at 13 k-points) and 14 s (with a search for the band edges over many further k-points) on 16 vCPUs (AMD EPYC).", "Together these used 17 vCPU-minutes."]}}